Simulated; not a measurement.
{"material": "amorphous C₆₀H₂₆N₇Si₇ at 2.591 g/cm³", "family": "covalent amorphous films", "design": {"base": "C", "second": "H", "second_percent": 26, "third": "Si", "third_percent": 7, "fourth": "N", "fourth_percent": 7, "packing": 92}, "nominal_atomic_percent": {"C": 60.0, "H": 26.0, "N": 7.0, "Si": 7.0}, "method": "One cell of this glass, which learned potentials quenched from the melt and DFT then relaxed. One cell's values scatter about the glass's. Springs hindered gas molecules from forming while it was hot, and where there is Si they also hinder any O from bonding to C or H. The density is an input. So fast a quench leaves far more dangling bonds than a real film has, and the composition may really crystallise or unmix. VASP then calculated the cells in r²SCAN+rVV10 at one k-point, without spin. A cell counts as relaxed if no force is over 0.15 eV/Å. A learned potential proposes how the ions follow a strain or a field, and directions in which it slides are pinned. That can leave one cell's modulus a fifth too high. The moduli are Voigt's averages, an upper bound. Neighbours are counted within 0.4 Å of the sum of their covalent radii but not across four-membered rings, and their means are over the atoms other than hydrogen. The mean bond length averages each kind of bond's median, and leaves out bonds to hydrogen. The formation energy is from the elements' crystals and molecules, whose runs had their own cutoff and k-meshes, with no correction. The electrons' responses are plain r²SCAN's. The spectrum is of independent electrons on a finer mesh, with the empty bands raised by HSE06's shift. The index is at 633 nm, from ε∞ in a finite field, with that spectrum's dispersion. A defect's absorption can pull a cell's index below √ε∞.", "check_against_measurements": {"summary": "Against measurements on deposited films, at their measured densities, this method's mean error, and its root-mean-square error in a change, were: Young's modulus 15% high and 31% (9 cases, and 4 with no value); index 31% high and 76% (10 cases, and 7 with no value); dielectric constant κ 4% low and 23% (13 cases, and 1 with no value). Over amorphous materials of all sorts, they were 1% high and 2% for 50 bond lengths, and 1% high and 13% for 53 coordination numbers. The index did no better than predicting no change. No formation energy or thermal conductivity was compared.", "properties": {"Young's modulus": {"bar": "missed, with an error in a change of 31%, against a bar of 22% and 143% for predicting no change", "least_change_taken_as_resolved": "37%"}, "dielectric constant κ": {"bar": "missed, with an error in a change of 23%, against a bar of 15% and 40% for predicting no change", "least_change_taken_as_resolved": "27%"}, "mean bond length": {"bar": "missed, with an error in a change of 2.7% among films, against a bar of 2% and 22% for predicting no change", "least_change_taken_as_resolved": "4%"}, "mean coordination number": {"bar": "missed, with an error in a change of 13% (15% among films), against a bar of 10% and 69% for predicting no change", "least_change_taken_as_resolved": "17%"}}, "failed": {"refractive index": "an error in a change of 76%, against a bar of 3.5% and 18% for predicting no change"}}, "atoms_in_the_cell": {"C": 74, "H": 32, "N": 8, "Si": 9}, "density_g_per_cm3": 2.591, "youngs_modulus_gpa": 319.332, "mean_coordination": 3.429, "mean_bond_length_angstrom": 1.549, "formation_energy_ev_per_atom": 0.21, "pressure_gpa": 15.807, "bulk_modulus_gpa": 235.644, "shear_modulus_gpa": 125.313, "failures": [], "structure_from_the_learned_potential": {"cubic_cell_side_angstrom": 9.376, "positions_angstrom": {"C": [[8.0, 7.218, 0.196], [0.282, 3.081, 8.988], [8.151, 5.472, 2.109], [1.108, 0.756, 9.099], [2.489, 0.15, 7.144], [0.353, 6.949, 8.076], [2.257, 5.646, 8.642], [3.472, 5.415, 9.224], [2.849, 3.782, 3.134], [0.1, 1.7, 0.094], [1.165, 5.124, 1.906], [8.396, 2.742, 2.694], [2.388, 3.208, 5.956], [0.613, 7.244, 3.661], [0.389, 1.423, 4.743], [1.387, 6.708, 9.164], [0.634, 8.351, 4.542], [4.88, 1.309, 2.211], [4.183, 1.039, 9.161], [1.438, 9.014, 0.392], [3.458, 7.666, 0.546], [0.748, 0.307, 4.014], [3.874, 8.632, 1.482], [3.147, 1.979, 5.504], [9.056, 9.305, 6.532], [0.786, 6.417, 1.21], [4.346, 1.094, 3.566], [6.579, 8.839, 1.758], [7.131, 1.86, 1.04], [6.679, 3.544, 5.452], [8.663, 6.408, 1.094], [3.99, 3.535, 3.804], [6.44, 4.386, 4.228], [5.338, 3.812, 0.322], [1.136, 7.309, 6.858], [1.847, 1.654, 2.356], [0.461, 8.286, 5.95], [3.105, 1.929, 8.69], [1.617, 5.969, 6.277], [1.943, 1.178, 7.981], [9.369, 4.944, 2.895], [5.437, 6.241, 1.123], [3.587, 3.213, 8.058], [8.648, 7.846, 8.459], [2.248, 7.957, 9.104], [0.927, 5.16, 5.224], [7.519, 3.128, 1.716], [2.666, 3.858, 7.123], [1.124, 8.78, 1.791], [0.121, 5.852, 4.14], [2.468, 5.121, 2.63], [6.352, 0.928, 2.035], [0.867, 7.497, 2.275], [1.188, 0.463, 2.682], [3.95, 4.06, 9.248], [8.378, 1.179, 0.646], [3.942, 9.182, 3.871], [6.036, 4.933, 0.959], [9.2, 3.551, 3.357], [7.225, 4.5, 1.53], [8.216, 8.929, 7.685], [4.972, 4.667, 3.969], [3.97, 2.171, 4.385], [3.434, 8.928, 5.096], [4.076, 6.434, 0.568], [4.042, 8.134, 2.852], [4.429, 5.755, 4.881], [1.328, 3.819, 5.193], [0.782, 2.854, 4.224], [4.169, 0.531, 1.135], [2.423, 8.123, 7.562], [2.054, 5.076, 7.397], [1.849, 2.717, 3.163], [3.05, 0.585, 5.966]], "H": [[3.321, 7.582, 7.272], [5.191, 3.19, 1.199], [7.416, 5.643, 8.642], [5.688, 3.343, 5.893], [9.254, 5.981, 7.89], [8.508, 1.689, 2.883], [2.605, 2.267, 0.208], [4.944, 5.146, 2.991], [4.759, 2.372, 2.09], [7.888, 9.024, 4.128], [4.139, 5.177, 6.832], [8.961, 4.425, 6.68], [4.486, 2.998, 7.468], [3.265, 5.536, 2.034], [8.426, 0.122, 0.771], [3.365, 5.766, 4.726], [3.328, 3.673, 0.7], [1.261, 3.464, 9.229], [6.8, 1.141, 3.009], [4.774, 6.718, 4.493], [1.119, 4.295, 1.224], [6.728, 3.786, 3.392], [1.426, 1.897, 7.356], [2.566, 6.257, 5.83], [8.923, 3.783, 9.363], [7.636, 8.671, 1.957], [0.246, 3.096, 7.907], [3.331, 7.342, 3.04], [3.207, 7.914, 5.37], [2.366, 5.802, 3.466], [7.987, 7.223, 6.041], [2.545, 1.593, 1.554]], "N": [[6.3, 0.473, 5.949], [6.885, 5.357, 7.826], [5.704, 7.838, 8.04], [8.943, 1.176, 5.857], [7.353, 2.551, 7.606], [5.366, 1.09, 8.427], [7.064, 7.065, 5.619], [4.738, 5.758, 6.266]], "Si": [[6.352, 9.335, 7.586], [6.302, 2.427, 8.905], [6.034, 6.531, 6.987], [6.608, 8.613, 4.754], [6.274, 7.671, 0.331], [5.822, 7.517, 2.863], [7.57, 4.118, 6.938], [7.461, 6.008, 3.979], [7.294, 1.866, 6.0]]}}, "structure_relaxed_by_dft": {"cubic_cell_side_angstrom": 9.376, "positions_angstrom": {"C": [[8.007, 7.238, 0.218], [0.31, 3.102, 8.975], [8.148, 5.47, 2.11], [1.086, 0.75, 9.082], [2.38, 0.143, 7.068], [0.323, 6.937, 8.062], [2.214, 5.614, 8.633], [3.431, 5.368, 9.243], [2.847, 3.775, 3.123], [0.094, 1.72, 0.066], [1.178, 5.114, 1.896], [8.392, 2.748, 2.679], [2.403, 3.199, 5.947], [0.633, 7.223, 3.65], [0.375, 1.426, 4.742], [1.362, 6.704, 9.15], [0.633, 8.344, 4.536], [4.902, 1.293, 2.2], [4.184, 1.074, 9.195], [1.412, 9.005, 0.378], [3.421, 7.637, 0.536], [0.743, 0.299, 4.006], [3.868, 8.602, 1.467], [3.168, 1.961, 5.489], [9.044, 9.309, 6.524], [0.791, 6.411, 1.203], [4.373, 1.073, 3.555], [6.628, 8.88, 1.791], [7.122, 1.874, 1.025], [6.664, 3.576, 5.439], [8.665, 6.414, 1.097], [3.982, 3.531, 3.805], [6.421, 4.363, 4.194], [5.293, 3.799, 0.357], [1.113, 7.295, 6.849], [1.839, 1.661, 2.33], [0.437, 8.276, 5.936], [3.113, 1.878, 8.706], [1.611, 5.952, 6.267], [1.889, 1.132, 7.93], [0.003, 4.938, 2.875], [5.423, 6.204, 1.023], [3.577, 3.175, 8.06], [8.64, 7.86, 8.463], [2.22, 7.955, 9.077], [0.939, 5.147, 5.193], [7.52, 3.152, 1.676], [2.669, 3.833, 7.113], [1.127, 8.775, 1.786], [0.114, 5.85, 4.111], [2.479, 5.113, 2.628], [6.37, 0.964, 2.037], [0.889, 7.483, 2.272], [1.187, 0.455, 2.677], [3.906, 4.01, 9.278], [8.362, 1.209, 0.615], [3.951, 9.167, 3.854], [6.026, 4.944, 0.902], [9.195, 3.544, 3.339], [7.251, 4.501, 1.468], [8.203, 8.948, 7.696], [4.954, 4.674, 3.971], [3.98, 2.156, 4.374], [3.431, 8.912, 5.08], [4.046, 6.391, 0.537], [4.065, 8.104, 2.847], [4.46, 5.78, 4.892], [1.336, 3.818, 5.169], [0.784, 2.85, 4.207], [4.18, 0.497, 1.141], [2.377, 8.113, 7.521], [2.028, 5.054, 7.399], [1.853, 2.709, 3.134], [3.026, 0.579, 5.927]], "H": [[3.299, 7.603, 7.229], [5.199, 3.23, 1.275], [7.452, 5.698, 8.64], [5.679, 3.356, 5.899], [9.213, 5.972, 7.881], [8.442, 1.697, 2.908], [2.549, 2.212, 0.185], [4.915, 5.165, 2.995], [4.72, 2.347, 2.054], [7.932, 9.013, 4.205], [4.167, 5.129, 6.835], [8.961, 4.46, 6.682], [4.482, 2.957, 7.473], [3.285, 5.509, 2.029], [8.403, 0.15, 0.747], [3.404, 5.899, 4.703], [3.28, 3.609, 0.725], [1.304, 3.448, 9.223], [6.806, 1.189, 3.019], [4.899, 6.718, 4.547], [1.142, 4.286, 1.21], [6.678, 3.742, 3.358], [1.443, 1.938, 7.358], [2.577, 6.242, 5.853], [8.967, 3.816, 9.372], [7.691, 8.715, 1.969], [0.267, 3.156, 7.894], [3.366, 7.308, 3.062], [3.163, 7.902, 5.339], [2.384, 5.809, 3.457], [8.013, 7.157, 6.074], [2.554, 1.585, 1.545]], "N": [[6.27, 0.503, 5.979], [6.878, 5.363, 7.868], [5.692, 7.843, 8.096], [8.935, 1.182, 5.858], [7.341, 2.601, 7.611], [5.369, 1.094, 8.454], [7.067, 7.081, 5.684], [4.752, 5.741, 6.289]], "Si": [[6.335, 9.334, 7.611], [6.279, 2.451, 8.901], [6.024, 6.541, 7.03], [6.66, 8.636, 4.841], [6.276, 7.697, 0.394], [5.884, 7.643, 2.986], [7.562, 4.16, 6.931], [7.42, 5.989, 3.895], [7.271, 1.896, 6.022]]}}, "run_times": ["melt and quenches on learned NEPs in LAMMPS, and an anneal on PET-MAD-S 1.6, 6 runs (120 to 123 atoms): 4,158 to 10,846 s each on 4 vCPUs (AMD EPYC, Intel Xeon).", "r²SCAN+rVV10 relaxation in VASP, 5 runs (120 to 123 atoms): 336 to 578 s each on 16 vCPUs (AMD EPYC, Intel Xeon).", "r²SCAN response to a field in VASP (120 atoms): 1,168 s on 16 vCPUs (AMD EPYC).", "r²SCAN+rVV10 force constants in VASP (120 atoms): 591 s on 16 vCPUs (AMD EPYC).", "r²SCAN+rVV10 elastic constants in VASP, 5 runs (120 to 123 atoms): 512 to 1,004 s each on 16 vCPUs (AMD EPYC, Intel Xeon).", "HSE06 levels in VASP, 3 runs (120 to 122 atoms): 72 to 552 s each on 16 vCPUs (AMD EPYC, Intel Xeon).", "r²SCAN optical spectrum in VASP, 3 runs (120 to 122 atoms): 423 to 512 s each on 16 vCPUs (AMD EPYC, Intel Xeon).", "r²SCAN response to a field in VASP, with no result, 2 runs: 38 to 60 s each on 16 vCPUs (AMD EPYC, Intel Xeon)."]}